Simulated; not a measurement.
{"formula": "SrCaMnTiO6", "space_group": "Pma2", "property": "orbital make-up of the electronic states", "method": {"name": "r²SCAN+U (U = 1.7 eV on Mn and 1.4 eV on Ti), with Löwdin's projections of the states", "program": "our DFT code", "known_error": "In our tests on eleven compounds of Cr to Ni, VASP's U, which acts on other orbitals than our DFT code's, gave the d states 1 to 9 points more of the valence edge, in one made the lowest empty state another band's, and moved the d states' centre up by up to 0.4 eV and the anion's p down by up to 0.6 in the five where those were compared, while another choice of orbitals often changes a share by 10 to 60% of itself."}, "notes": ["Our DFT code projects the states on free atoms' orbitals, made orthogonal by Löwdin's method, and our own script averages over energy, so counts and shares are approximate.", "A shell's centre is the mean energy of the middle 80% of its filled states, over all its element's atoms, and its marks are the means around their 10% and 90% points. Its count includes its share of the bonds, so a formally empty shell has one too.", "What a shell has below the lowest energy that is counted, as in the 2s bands of N, O and F, is left out, so its count can be short.", "Energies are from the valence-band top, and states are counted down to −12 eV. A shell may have gaps between its marks, so its centre is a mean and needn't be a level. Weight in a distant band can pull a mark far out, and the centre too.", "The U lowers the filled states of the shell that it acts on and raises the empty ones, so these figures depend on its size.", "The shares of the highest filled and the lowest empty state are means over any states that are degenerate with them. Those within 0.3 eV can differ, since a flatter band nearby can outweigh that state.", "The rest of the states lies in shells that aren't named, such as most elements' outer s, or in no orbital, as between the atoms. Most metals' empty p shells aren't projected on, so their neighbours' counts and shares take in part of that weight.", "The empty d shells of Sr and Ca are projected on for the shares, and not for the counts.", "The d shells of Sr and Ca are wide enough to take in part of the neighbours' states, so their weight in the filled states can be too high.", "The remaining notes are on the crystal's structure and ground state.", "In our tests on oxides, the gap in r²SCAN with a U missed measured ones by 0.5 eV on average, and was about as often too wide as too narrow.", "r²SCAN+U can choose the wrong magnetic order, or give one to a crystal that really has none."], "caution": "The crystal's structure or ground state is in some doubt; see the notes after the results.", "values": {"filled_shells": {"Mn 3d": {"electrons_per_atom": 4.8, "centre_eV": -4.16, "lower_mark_eV": -5.4, "upper_mark_eV": -1.2}, "Ti 3d": {"electrons_per_atom": 1.9, "centre_eV": -3.41, "lower_mark_eV": -4.6, "upper_mark_eV": -1.5}, "O 2p": {"electrons_per_atom": 5.1, "centre_eV": -2.33, "lower_mark_eV": -4.7, "upper_mark_eV": -0.6}}, "shares_within_0.3_eV_of_the_valence_band_top_percent": {"O 2p": 96, "Sr 4d": 1, "Ca 3d": 1, "Mn 3d": 1, "the rest": 1}, "shares_within_0.3_eV_of_the_conduction_band_bottom_percent": {"Mn 3d": 73, "O 2p": 19, "the rest": 8}, "shares_of_the_highest_filled_state_percent": {"O 2p": 97, "Sr 4d": 1, "Ca 3d": 1, "the rest": 1}, "shares_of_the_lowest_empty_state_percent": {"Mn 3d": 77, "O 2p": 14, "the rest": 8}}, "structure": {"cell": {"a": 5.401, "b": 5.431, "c": 7.605}, "sites": [["Sr", "2c", 0.25, 0.2466, 0], ["Ca", "2c", 0.25, 0.2539, 0.488], ["Mn", "2c", 0.25, 0.7519, 0.2488], ["Ti", "2c", 0.25, 0.7517, 0.7399], ["O", "2a", 0, 0, 0.2218], ["O", "2a", 0, 0, 0.7679], ["O", "2b", 0, 0.5, 0.2851], ["O", "2b", 0, 0.5, 0.7106], ["O", "2c", 0.25, 0.704, 0.0021], ["O", "2c", 0.25, 0.8141, 0.4901]], "relaxed_in": "r²SCAN+U (U = 1.7 eV on Mn and 1.4 eV on Ti)", "starting_structure": "a calculated one from the Materials Project"}, "ground_state": {"method": "r²SCAN+U", "program": "our DFT code", "energy_above_hull_meV_per_atom": 30, "magnetic_order": "antiferromagnetic"}, "notes_on_the_results": {"notes": ["The remaining notes are on the crystal's structure and ground state.", "Another structure of this formula, one from the Materials Project in space group P2_1, lies 19 meV per atom below the crystal."]}, "run_times": {"this_property": ["Our DFT code, r²SCAN+U single point with density of states, 2 runs (40 atoms, 75 k-points, 400-point k-mesh for the density of states, spin-polarised): 11 min each on 16 vCPUs (AMD EPYC).", "Of these, the runs added for the analysis of the shells (methods run: r²SCAN+U) used 2.9 vCPU-hours.", "Of these, the runs added for the analysis of the band edges (methods run: r²SCAN+U) used 3.0 vCPU-hours.", "A calculation may also rest on runs that weren't added for it."]}}